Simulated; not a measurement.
{"formula": "Rb4BaU3O12", "space_group": "Im-3m", "property": "refractive index and optical absorption", "method": {"name": "r²SCAN by independent particles, moved to HSE06's gap, without excitons, local fields, phonons or spin–orbit coupling", "program": "dft", "known_error": "In our tests on 54 crystals with direct gaps over 1.2 eV, it missed the refractive index measured below the gap by 3% on average, while Abbe numbers were about a quarter too high, and absorption near the edge was often only half the measured."}, "notes": ["With an empty 5f shell, the real absorption can begin far under HSE06's gap. UO₃'s begins about 1 eV under it (Wei et al., Chem. Sci. 16, 6744, 2025), and uranyl salts absorb from 2.5 eV (Skrodzki et al., Sci. Rep. 8, 11629, 2018), though our HSE06 gives UO₂F₂ a gap of 5.0 eV. If p, d or f levels of uranium form a band edge, spin–orbit coupling mixes them, which can brighten a weak or forbidden transition, though not one that parity forbids. r²SCAN misplaces the f levels of uranium, so the transitions from or to them are unreliable.", "The onsets share the error of HSE06's gap. In our three tests on gaps that end in an empty f level, HSE06 without spin–orbit coupling lay 0 to 1.1 eV above the measured optical gap.", "The remaining notes are on the crystal's structure and ground state.", "Where empty 5f levels set the gap, that in r²SCAN can be far narrower than a hybrid functional's, and we haven't tested it against measurement.", "With spin–orbit coupling a gap in r²SCAN is usually too narrow, so it needn't be nearer the real one than the gap without."], "caution": "Some of these results are doubtful; see the notes after them.", "structure": {"cell": {"a": 8.884}, "sites": [["Rb", "8c", 0.25, 0.25, 0.25], ["Ba", "2a", 0, 0, 0], ["U", "6b", 0, 0.5, 0.5], ["O", "12d", 0.25, 0, 0.5], ["O", "12e", 0.2854, 0, 0]], "relaxed_in": "r²SCAN", "starting_structure": "a calculated one from the Alexandria database"}, "values": {"refractive_index_at_long_wavelengths": 1.95, "electronic_permittivity": 3.82, "refractive_index_at_589_nm": 2.01, "abbe_number": 23, "onset_of_direct_absorption_at_1_per_μm_eV": 4.07, "onset_above_band_gap_eV": 0.23, "onset_of_direct_absorption_at_10_per_μm_eV": 4.21, "direct_absorption_at_589_nm_per_μm": 0, "efficiency_of_an_ideal_solar_cell_0.5_μm_thick_by_direct_absorption_percent": 0.0}, "ground_state": {"method": "r²SCAN", "program": "dft", "energy_above_hull_meV_per_atom": 20, "magnetic_order": "none"}, "notes_on_the_results": {"notes": ["Every transition is moved up by 1.57 eV, which makes the least direct gap 3.84 eV, as in HSE06. That is also its band gap.", "The transition across r²SCAN's least direct gap, at Γ, is forbidden or nearly so: its Kane energy 2|p|²/m is under 0.01 eV. The first transition at that point whose mean Kane energy is 1 eV or more lies 0.49 eV higher.", "Up to 11 eV, the mean ε₂, smoothed by 0.1 eV, has peaks of 3.2 at 4.8 eV, 3.7 at 7.0 eV, 3.7 at 8.2 eV and 3.8 at 10.1 eV.", "Spin–orbit coupling, which is left out, narrows the least direct gap by 0.74 eV, and may move the onsets by as much. A solar cell's efficiency could be far from this one."]}, "run_times": {"this_property": ["HSE06 single point with band energies (20 atoms, 3×3×3 k-mesh, bands at 3 k-points): 34 s on 16 vCPUs (AMD EPYC).", "r²SCAN single point with independent-particle optics (20 atoms, 4×4×4 k-mesh, 191 bands, k·p interpolation between the k-points): 70 s on 4 vCPUs (Intel Xeon).", "r²SCAN single point with independent-particle optics (20 atoms, 4×4×4 k-mesh, 1 k-point for the optics, 72 empty bands): 27 s on 4 vCPUs (Intel Xeon).", "Together these used 16 vCPU-minutes."]}}